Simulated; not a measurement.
{"formula": "K2P3", "space_group": "Fmmm", "property": "electric field gradients and quadrupole couplings", "method": {"name": "r²SCAN+rVV10", "program": "dft", "known_error": "In our tests on 74 crystals, 83 quadrupole couplings of various elements lay typically 10% from the measured ones, and within 25% four times in five, though small ones can be far off."}, "notes": ["The gradients are for atoms at rest. Vzz is the tensor's principal value of largest size. A coupling is the size of eQVzz/h, for the isotope's tabulated quadrupole moment Q (Stone, IAEA, INDC(NDS)-0833, 2021). A site's number counts its element's sites in the structure's order."], "caution": "Some of these results are doubtful; see the notes after them.", "structure": {"cell": {"a": 8.528, "b": 9.277, "c": 14.135}, "sites": [["K", "8f", 0.25, 0.25, 0.25], ["K", "8h", 0, 0.2275, 0], ["P", "8i", 0, 0, 0.3466], ["P", "16n", 0.2184, 0, 0.4238]], "relaxed_in": "r²SCAN+rVV10", "starting_structure": "a calculated one from the Materials Project"}, "values": {"sites": {"K1": {"Vzz_1e21_V_per_m2": 0.99, "asymmetry": 0.57, "Vzz_axis": "along a", "isotope": "39K", "quadrupole_coupling_size_MHz": 1.45, "highest_NQR_line_MHz": 0.761}, "K2": {"Vzz_1e21_V_per_m2": 1.35, "asymmetry": 0.62, "Vzz_axis": "along c", "isotope": "39K", "quadrupole_coupling_size_MHz": 1.96, "highest_NQR_line_MHz": 1.04}, "P1": {"Vzz_1e21_V_per_m2": 6.7, "asymmetry": 0.94}, "P2": {"Vzz_1e21_V_per_m2": 6.88, "asymmetry": 0.96}}}, "ground_state": {"method": "r²SCAN+rVV10", "program": "dft", "energy_above_hull_meV_per_atom": 0, "magnetic_order": "none"}, "notes_on_the_results": {"notes": ["Where the asymmetry is near 1, Vzz's sign and axis say little.", "The remaining notes are on the crystal's structure and ground state.", "At its size, the gap in r²SCAN+rVV10 is typically 20 to 40% too narrow, by our tests, and can be under half the real one."]}, "run_times": {"this_property": ["r²SCAN+rVV10 single point with electric field gradients (10 atoms, 147 k-points): 15 s on 4 vCPUs (AMD EPYC)."]}}